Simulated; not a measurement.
{"formula": "TlAgFe2Cl8", "space_group": "R-3", "property": "magnetocrystalline anisotropy and orbital moments", "method": {"name": "r²SCAN with spin–orbit coupling, in the projected form, by second variation", "program": "dft", "known_error": "On insulators with first-row d³ or high-spin d⁵ ions in our tests, it missed the measured anisotropy by up to 0.35 meV per magnetic atom. On eight of those in the DFT code, second variation missed by up to 0.13 meV, which was half of that crystal's measured value, and gave the wrong sign for one with a tiny anisotropy. r²SCAN has no unique form for spins that can tilt. On 60 random magnets with small cells, in the DFT code but with older PAW data and coarser k-meshes, the spin–orbit part in its multicollinear form, which we trust less, differed from the projected form's by a median of 21%, and had the other sign for 6. In the projected form, second variation came within 10% of self-consistent runs for 56 of the 58 of those that had both."}, "notes": ["These values belong to the calculated collinear order, which may well not be the real one, and another order would have others.", "With so heavy an element, second variation can be a third off a self-consistent result.", "The anisotropy is for 0 K, and includes the dipolar energy. We haven't tested the orbital moments against measurements.", "An element's sites are numbered as they come in the structure.", "The remaining notes are on the crystal's structure and ground state.", "In our tests on five chlorides and bromides, the gap in r²SCAN with a U was up to 1.5 eV too narrow.", "r²SCAN+U+rVV10 can choose the wrong magnetic order, or give one to a crystal that really has none."], "values": {"anisotropy_constant_MJ_per_m3": -0.15, "anisotropy_energy_meV_per_magnetic_atom": -0.14, "easy_plane_at_right_angles_to": "[0.12 0.18 1]", "direction_is_clear_of_the_known_error": false, "orbital_moments_μB": {"spins along [0.12 0.18 1]": {"Fe": 0.027, "Cl1": 0.001, "Cl2": 0.004}, "spins along [−0.03 1 −0.01]": {"Fe": 0.03, "Cl1": 0.006, "Cl2": 0.003}}}, "structure": {"cell": {"a": 6.314, "c": 26.577}, "sites": [["Tl", "3a", 0, 0, 0], ["Ag", "3b", 0, 0, 0.5], ["Fe", "6c", 0, 0, 0.2505], ["Cl", "6c", 0, 0, 0.3334], ["Cl", "18f", -0.0106, 0.343, 0.4409]], "relaxed_in": "r²SCAN+U+rVV10 (U = 2.5 eV on Fe)", "starting_structure": "a calculated one from the Alexandria database"}, "ground_state": {"method": "r²SCAN+U+rVV10", "program": "dft", "energy_above_hull_meV_per_atom": 8, "magnetic_order": "antiferromagnetic"}, "notes_on_the_results": {"notes": ["In the calculated order, spins are opposed in 2/3 of the Fe–Fe pairs at 5.71 Å and in 1/3 at 5.76 Å. The real crystal's pattern can be another.", "Spin–orbit coupling is added to the collinear state by second variation. In r²SCAN the spin moments within atomic spheres are Fe ±3.77, Cl1 ±0.17, Cl2 ±0.15 μB. This calculation leaves out the U, so its moments and gap differ from the ground state's. Without spin–orbit coupling, and on a rough k-mesh, the gap is about 1.6 eV.", "The spins come out lying in the plane at right angles to [0.12 0.18 1]. Along [0.12 0.18 1] they cost 0.139 meV per magnetic atom more, so K = −0.146 MJ/m³. In our tests on insulators semilocal functionals have missed by as much as this K, so which direction is easiest is in some doubt. The order has less symmetry than the crystal, and this is for the domain whose spins are reversed by the shortest step along [110] and kept by that along b.", "In meV per magnetic atom, the energy along [−0.03 1 −0.01] less that along [0.12 0.18 1] is made of −0.137 from spin–orbit coupling in second variation and −0.002 from the dipolar fields between the atoms (without a sample's shape). Half the change in each element's spin–orbit energy is Tl −0.008, Ag −0.085, Fe −0.062, Cl +0.021. That splits what two elements cause together equally between them, and would add up to the first part if second order were exact.", "Orbital moments are means over a site's atoms, projected on orthogonalised (Löwdin) atomic orbitals, in second variation, and positive where parallel to the atom's spin.", "The dipolar part is summed over the spin density of the run without spin–orbit coupling. It leaves out each atom's field on itself, taking an atom to be all the points that lie nearest to it. With touching spheres as the atoms, it would be −0.001 meV per magnetic atom, in place of −0.002.", "In its projected form, r²SCAN sees the spin density only along the direction that is being tested, so a tilt of the spins away from that direction has no exchange field.", "The finest k-mesh has 128 points, with a smearing of 0.05 eV. The directions are compared by their free energies at that smearing. The PAW data and the cutoff, of 561 eV, are the defaults of the DFT code."]}, "run_times": {"this_property": ["r²SCAN single point (24 atoms, 16 k-points, spin-polarised): 31 s on 8 vCPUs (Intel Xeon).", "NumPy and SciPy, dipolar sum over the spin density: 25 s on 8 vCPUs (Intel Xeon).", "r²SCAN single point with force-theorem magnetic anisotropy, continued from the converged state, 2 runs (24 atoms, 16 k-points, spin-polarised): 63 s and 3.9 min (128-point k-mesh for the non-self-consistent bands) on 8 vCPUs (Intel Xeon).", "Together these used 47 vCPU-minutes."]}}